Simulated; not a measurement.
{"formula": "La3CoGe3", "space_group": "C2/m", "property": "Bader charges", "method": {"name": "r²SCAN, with Bader's analysis of the density", "program": "our DFT code", "known_error": "In our tests on over 100 crystals, our DFT code's and VASP's mean charges of an element differed by 0.01 e in the median, and by about 0.3 e at most, in perchlorates, where our DFT code's match a calculation with all the electrons."}, "notes": ["Sites are numbered by element in the order of the structure's list, and are given only where an element's atoms differ by 0.05 e or more.", "A Bader charge is not an oxidation state: in a salt it's usually smaller, and in an alloy it also counts how the atoms share the space.", "Our own script averages the atoms' charges, and gives any maximum of the density on a bond between two like atoms of a non-metal or metalloid to those atoms.", "Electrons between the atoms, as in an electride, count as an atom's unless the density has a maximum there.", "The remaining notes are on the crystal's structure and ground state.", "r²SCAN puts the magnetic metals Cr, Fe and Co too low in energy beside many of their compounds, so one that has been made can seem unstable, most of all where that element is among its competing phases.", "r²SCAN can give a metal moments that are too large, or that the real one lacks, and can choose the wrong order."], "values": {"mean_charges_e": {"La": 1.29, "Co": -0.31, "Ge": -1.18}, "charges_of_unlike_sites_e": {"La1": 1.37, "La2": 1.22, "La3": 1.27, "Ge1": -0.95, "Ge2": -1.3, "Ge3": -1.31}, "mean_basin_volumes_Å3": {"La": 24.9, "Co": 16.6, "Ge": 26.7}}, "structure": {"cell": {"a": 11.494, "b": 4.41, "c": 14.516, "beta": 111.27}, "sites": [["La", "4i", 0.0328, 0, 0.3874], ["La", "4i", 0.1027, 0, 0.9198], ["La", "4i", 0.2484, 0, 0.2281], ["Co", "4i", 0.2668, 0, 0.5917], ["Ge", "4i", 0.3377, 0, 0.4523], ["Ge", "4i", 0.3906, 0, 0.9239], ["Ge", "4i", 0.4453, 0, 0.757]], "relaxed_in": "r²SCAN", "starting_structure": "a calculated one from the Alexandria database"}, "ground_state": {"method": "r²SCAN", "program": "our DFT code", "energy_above_hull_meV_per_atom": 58, "magnetic_order": "antiferromagnetic"}, "run_times": {"this_property": ["Our DFT code, r²SCAN single point with Bader charges (28 atoms, 144 k-points, spin-polarised): 2.2 min on 32 vCPUs (Intel Xeon)."]}}